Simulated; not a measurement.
{"formula": "C7H7Cl2N", "space_group": "P2_1/c", "property": "Bader charges", "method": {"name": "r²SCAN+rVV10, with Bader's analysis of the density", "program": "our DFT code", "known_error": "In our tests on over 100 crystals, our DFT code's and VASP's mean charges of an element differed by 0.01 e in the median, and by about 0.3 e at most, in perchlorates, where our DFT code's match a calculation with all the electrons."}, "notes": ["Sites are numbered by element in the order of the structure's list, and are given only where an element's atoms differ by 0.05 e or more.", "A Bader charge is not an oxidation state: in a salt it's usually smaller, and in an alloy it also counts how the atoms share the space.", "Our own script averages the atoms' charges, and gives any maximum of the density on a bond between two like atoms of a non-metal or metalloid to those atoms.", "The remaining notes are on the crystal's structure and ground state.", "In a crystal of molecules, the gap in r²SCAN+rVV10 was typically 35 to 45% narrower than by G₀W₀ in our tests."], "values": {"mean_charges_e": {"C": 0.18, "H": 0.09, "N": -1.29, "Cl": -0.3}, "charges_of_unlike_sites_e": {"C1": -0.04, "C2": 0.58, "C3": -0.04, "C4": -0.03, "C5": 0.58, "C6": 0.09, "C7": 0.1}, "mean_basin_volumes_Å3": {"C": 9.4, "H": 6.1, "N": 15.4, "Cl": 28.5}}, "structure": {"cell": {"a": 8.92, "b": 11.989, "c": 7.368, "beta": 113.42}, "sites": [["C", "4e", 0.0498, 0.1231, 0.362], ["C", "4e", 0.0687, 0.6983, 0.6323], ["C", "4e", 0.0798, 0.6856, 0.1345], ["C", "4e", 0.1862, 0.1786, 0.3618], ["C", "4e", 0.1868, 0.2052, 0.8637], ["C", "4e", 0.2065, 0.6281, 0.6306], ["C", "4e", 0.3319, 0.1425, 0.8657], ["H", "4e", 0.0439, 0.0327, 0.3562], ["H", "4e", 0.1644, 0.5469, 0.5633], ["H", "4e", 0.1885, 0.6462, 0.1327], ["H", "4e", 0.2775, 0.6703, 0.5605], ["H", "4e", 0.2902, 0.1331, 0.3592], ["H", "4e", 0.2993, 0.06, 0.8004], ["H", "4e", 0.4003, 0.1888, 0.7969], ["N", "4e", 0.062, 0.1443, 0.8664], ["Cl", "4e", 0.3499, 0.6004, 0.8832], ["Cl", "4e", 0.4732, 0.1188, 0.1203]], "relaxed_in": "r²SCAN+rVV10", "starting_structure": "a measured one from the Crystallography Open Database"}, "ground_state": {"method": "r²SCAN+rVV10", "program": "our DFT code", "energy_above_hull_meV_per_atom": 250, "magnetic_order": "none"}, "run_times": {"this_property": ["Our DFT code, r²SCAN+rVV10 single point with Bader charges (68 atoms, 60 k-points): 22 s on 16 vCPUs (AMD EPYC)."]}}